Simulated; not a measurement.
{"material": "amorphous Hf₅₄Si₂₀Ta₁₄Nb₁₂ oxide", "family": "optical oxide films and glasses", "design": {"base": "Hf", "second": "Nb", "second_percent": 12, "third": "Si", "third_percent": 20, "fourth": "Ta", "fourth_percent": 14}, "nominal_atomic_percent": {"Hf": 17.25, "Nb": 3.83, "O": 68.05, "Si": 6.39, "Ta": 4.47}, "method": "The learned potential PET-MAD-S 1.6 cooled 6 melts of about 98 atoms (starting temperature 4000 to 4400 K) at 89 to 96 K/ps, with its pressure corrected to DFT's, to 45% of their starting temperature, and then to 300 K in a few ps. r²SCAN+rVV10 then relaxed each glass's atoms and volume at 0 K. Springs kept the hot anions from pairing. So fast a quench leaves more disorder than a real glass has, and the composition may really crystallise or unmix. VASP then calculated the cells in r²SCAN+rVV10 at one k-point, without spin. A cell counts as relaxed if no force is over 0.15 eV/Å. A learned potential proposes how the ions follow a strain or a field, and directions in which it slides are pinned. That can leave one cell's modulus a fifth too high. The moduli are Voigt's averages, an upper bound. Neighbours are counted within 1.32 times the cation's usual distance to its three nearest anions, and their means are over the cations. The mean bond length averages each kind of bond's median. The formation energy is from the elements' crystals and molecules, whose runs had their own cutoff and k-meshes, with no correction. The electrons' responses are plain r²SCAN's. The spectrum is of independent electrons on a finer mesh, with the empty bands raised by HSE06's shift. Tauc's line is fitted where α is 30,000 to 200,000 per cm, and no gap is given where it ends well below the cells' lowest transitions. The index is at 633 nm, from ε∞ in a finite field, with that spectrum's dispersion.", "check_against_measurements": {"summary": "Against measurements on dense films and bulk glasses of oxides and oxynitrides, this method's mean error, and its root-mean-square error in a change, were: density 1% low and 5% (45 cases); Young's modulus 18% low and 21% (29 cases); index 1% high and 3% (34 cases); dielectric constant κ 3% low and 37% (76 cases); Tauc gap 13% low and 23% (31 cases, and 1 with no value). Over amorphous materials of all sorts, they were 1% high and 2% for 50 bond lengths, and 1% high and 13% for 53 coordination numbers. No formation energy or thermal conductivity was compared.", "properties": {"density": {"bar": "met", "least_change_taken_as_resolved": "12%"}, "Young's modulus": {"bar": "missed, with an error in a change of 21% (23% among films), against a bar of 11% and 64% for predicting no change", "least_change_taken_as_resolved": "26%"}, "refractive index": {"bar": "missed, with an error in a change of 4.1% among films, against a bar of 3.5% and 19% for predicting no change", "least_change_taken_as_resolved": "7%"}, "dielectric constant κ": {"bar": "missed, with an error in a change of 37% (45% among films), against a bar of 15% and 90% for predicting no change", "least_change_taken_as_resolved": "57%"}, "Tauc gap": {"bar": "missed, with an error in a change of 23%, against a bar of 9% and 39% for predicting no change", "least_change_taken_as_resolved": "26%"}, "mean bond length": {"bar": "missed, with an error in a change of 2.7% among films, against a bar of 2% and 22% for predicting no change", "least_change_taken_as_resolved": "4%"}, "mean coordination number": {"bar": "missed, with an error in a change of 13% (15% among films), against a bar of 10% and 69% for predicting no change", "least_change_taken_as_resolved": "17%"}}}, "density_g_per_cm3": {"mean": 7.121, "standard_error": 0.167, "cells": 6}, "youngs_modulus_gpa": {"mean": 110.997, "standard_error": 6.447, "cells": 6}, "refractive_index": {"mean": 2.022, "standard_error": 0.019, "cells": 4}, "static_dielectric_constant": {"mean": 16.531, "standard_error": 1.1, "cells": 4}, "tauc_gap_ev": {"mean": 4.664, "standard_error": 0.097, "cells": 4}, "mean_coordination": {"mean": 5.601, "standard_error": 0.089, "cells": 6}, "mean_bond_length_angstrom": {"mean": 1.997, "standard_error": 0.008, "cells": 6}, "formation_energy_ev_per_atom": {"mean": -3.341, "standard_error": 0.006, "cells": 6}, "reuss_lower_bound_on_youngs_modulus_gpa": 96.612, "neighbours": {"Hf": {"O": {"number": 6.196, "median_distance_angstrom": 2.104}}, "Nb": {"O": {"number": 5.409, "median_distance_angstrom": 1.952}}, "O": {"Hf": {"number": 1.58, "median_distance_angstrom": 2.104}, "Nb": {"number": 0.298, "median_distance_angstrom": 1.952}, "Si": {"number": 0.388, "median_distance_angstrom": 1.63}, "Ta": {"number": 0.368, "median_distance_angstrom": 1.959}}, "Si": {"O": {"number": 4.079, "median_distance_angstrom": 1.63}}, "Ta": {"O": {"number": 5.654, "median_distance_angstrom": 1.959}}}, "spectrum": {"note": "Near and below the gap it includes the defect states that so fast a quench leaves.", "photon_energy_ev": [3.7, 4.2, 4.7, 5.2, 5.7, 6.2, 6.7, 7.2, 7.7], "epsilon_2": [0.0, 0.0, 0.022, 0.362, 1.122, 2.284, 3.018, 3.642, 4.034]}, "notes_on_the_results": {"remarks": ["HSE06's highest filled and lowest empty levels at Γ, which may be a defect's, lie 4.79, 4.96, 4.38, 4.66 eV apart in the cells. It puts the six levels on each side of the gap 1.12 eV further apart, on average, than r²SCAN does.", "Tauc's line is fitted to the cells' mean r²SCAN spectrum of independent electrons, raised by that much, where α is 30,000 to 200,000 cm⁻¹. α first reaches 10,000 cm⁻¹ at 4.95 eV and 100,000 cm⁻¹ at 5.60 eV.", "The cells' own indices are 2.035, 1.965, 2.035, 2.051, and those cells' mean density is 7.254 g/cm³."]}, "run_times": ["melt and quench on the learned potential PET-MAD-S 1.6 (with VASP's single points, to correct its pressure), 6 runs (97 to 100 atoms): 7,633 to 7,757 s each on 4 vCPUs (AMD EPYC).", "r²SCAN+rVV10 relaxation in VASP, 6 runs (97 to 100 atoms): 473 to 1,576 s each on 16 vCPUs (AMD EPYC).", "r²SCAN response to a field in VASP, 4 runs (97 to 100 atoms): 1,648 to 2,662 s each on 16 vCPUs (AMD EPYC).", "r²SCAN+rVV10 force constants in VASP, 4 runs (97 to 100 atoms): 588 to 924 s each on 16 vCPUs (AMD EPYC, Intel Xeon).", "r²SCAN+rVV10 elastic constants in VASP, 6 runs (97 to 100 atoms): 1,213 to 1,475 s each on 16 vCPUs (AMD EPYC, Intel Xeon).", "HSE06 levels in VASP, 4 runs (97 to 100 atoms): 239 to 254 s each on 16 vCPUs (AMD EPYC).", "r²SCAN optical spectrum in VASP, 4 runs (97 to 100 atoms): 799 to 894 s each on 16 vCPUs (AMD EPYC)."]}